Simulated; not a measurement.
{"formula": "V2PTe2", "space_group": "R-3m", "property": "magnetic ground state among collinear orders", "method": {"name": "r²SCAN+rVV10", "program": "dft", "known_error": "On metals of V to Ni other than oxides and halides in our tests, it told rightly whether a magnet has a net moment or is an antiferromagnet in 82 of 96, made strong magnets' net moments 14% too large on average, and gave moments to 13 of 22 that have no magnetic order. Its competing phases and elements may have used any of our builds. Put on one zero, their energies agreed within 0.13 meV per atom in nine of ten, but about one magnetic run in fifty ended in another state."}, "notes": ["The moments are spins alone, and a site's is that within a sphere whose radius is about 0.4 of its atom's shortest bond.", "The values with spin–orbit coupling rest on a further run, with no atom moved and the spins started along c. All the others leave it out.", "Plain r²SCAN's moments in the antiferromagnetic metals that we tested were about right where the measured ones are large, but 1 to 2 μB too high where those are about 2 μB or less. Plain r²SCAN also gives moments, small or large, to many metals that have no magnetic order."], "caution": "Some of these results are doubtful; see the notes after them.", "values": {"magnetic_order": "antiferromagnetic", "kind_of_order_is_decided_in_this_method": false, "net_moment_μB_per_formula_unit": 0.0, "site_moments_μB": {"V": [1.34, -1.34]}, "with_spin_orbit": {"sizes_of_spin_moments_μB": {"V": 1.35}}, "without_it_on_the_same_k_points": {"sizes_of_spin_moments_μB": {"V": 1.35}}, "list_of_orders": [{"order": "the ground state's order (spins opposed in 1/3 of the V–V pairs at 3.17 Å and all at 7.11 Å)", "energy_meV_per_magnetic_atom": -136}, {"order": "spins opposed in 1/3 of the V–V pairs at 3.17 Å and none at 7.11 Å", "energy_meV_per_magnetic_atom": -135}, {"order": "spins opposed in 2/3 of the V–V pairs at 3.17 Å and all at 7.11 Å", "energy_meV_per_magnetic_atom": -57}, {"order": "spins opposed in all of the V–V pairs at 3.17 Å and none at 7.11 Å", "energy_meV_per_magnetic_atom": -45}, {"order": "parallel spins", "energy_meV_per_magnetic_atom": 0}]}, "structure": {"cell": {"a": 3.598, "c": 28.517}, "sites": [["V", "6c", 0, 0, 0.3753], ["P", "3a", 0, 0, 0], ["Te", "6c", 0, 0, 0.2286]], "relaxed_in": "r²SCAN+rVV10", "starting_structure": "a calculated one from the Alexandria database"}, "ground_state": {"method": "r²SCAN+rVV10", "program": "dft", "energy_above_hull_meV_per_atom": 102}, "notes_on_the_results": {"notes": ["By their coarse meshes of k-points, the list's energies can be several meV off.", "The magnetic order is undecided, since the states that were compared may fill their orbitals differently. The values are for the one that ends lowest. Spins are opposed in 1/3 of the V–V pairs at 3.17 Å and in 2/3 at 3.60 Å. The spins form (012) layers 1.5 Å apart, two up and two down.", "This is the lowest state found from 21 collinear starts. The list's distances and energies, per V, are from rougher runs with fewer k-points, on one structure close to the final one. With the two compared states relaxed and with the full k-points, this state lies 128 meV per V below parallel spins. The list leaves out further states, from −40 up.", "This order drops a symmetry axis through the V ions, whose partly filled d level can then take a filling of its orbitals that parallel spins may have missed. So its difference from parallel spins may not be a coupling of the spins, and the order is in doubt.", "In its magnetic order, a distortion strains the crystal by up to 2.8%, which is averaged out in the structure that is given."]}}